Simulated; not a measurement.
{"formula": "NiPd2O2(SeO4)", "space_group": "C2/c", "property": "relaxed structure and formation energy", "method": {"name": "r²SCAN+U (U = 2.4 eV on Ni)", "program": "dft", "known_error": "On oxides and halides with a U in our tests, it missed measured formation enthalpies by 0.03 eV per atom and volumes by 1% on average. Its competing phases and elements may have used any of our builds. Put on one zero, their energies agreed within 0.13 meV per atom in nine of ten, but about one magnetic run in fifty ended in another state."}, "notes": ["A learned potential took the relaxation's first steps, and DFT finished it. No distortion of lower symmetry was looked for, except any that an order of spins or orbitals brings, so the crystal may be unstable against one.", "The hull is built from a list of measured and predicted phases of these elements, in the same method. Most of those were relaxed by a learned potential and then loosely by DFT, which in a few left the potential's cell as it was.", "The energies of the metals with a U, and of O₂, F₂ and Cl₂, each have a shift that is fitted to measured formation enthalpies.", "A label such as O1 counts that element's sites, in the structure's order.", "Our list of phases has no other structure of this formula, so none was compared.", "Its gap is called direct or indirect in the zone of the magnetic cell, which is twice as large as the crystal's primitive cell and folds its bands.", "In our tests on oxides of divalent Mn or Ni, the gap in r²SCAN with a U was mostly too narrow, by up to 1.8 eV.", "r²SCAN+U can choose the wrong magnetic order, or give one to a crystal that really has none."], "caution": "Some of these results are doubtful; see the notes after them.", "values": {"formation_energy_eV_per_atom": -0.74, "energy_above_hull_meV_per_atom": 116, "band_gap_eV": 0.43, "gap_is_direct": false, "least_direct_gap_eV": 0.47, "density_g_per_cm3": 6.53, "volume_Å3_per_atom": 11.35, "magnetic_order": "antiferromagnetic", "kind_of_order_is_decided_in_this_method": true, "net_moment_μB_per_formula_unit": 0.0, "dimensions_of_bonding": 3, "is_polar": false, "nearest_neighbours_Å": {"Se–O": 1.8, "Ni–O": 1.95, "Pd–O": 1.96}, "neighbours": {"Ni": "6 O (2 at 1.95, 2 at 2.12 and 2 at 2.13 Å) [NiO₆ octahedron, angles 73 to 101°]", "Pd": "5 O at 1.96 to 2.14 Å and 1 Pd at 2.60 Å [PdO₅ square pyramid]", "Se": "4 O (2 at 1.80 and 2 at 1.92 Å)", "O1": "1 Se at 1.80 Å, 1 Pd at 2.07 Å and 2 Ni at 2.12 and 2.13 Å", "O2": "1 Se at 1.92 Å, 1 Ni at 1.95 Å and 1 Pd at 1.96 Å", "O3": "3 Pd (1 at 1.96, 1 at 2.00 and 1 at 2.14 Å)"}, "shortest_distances_of_other_pairs_Å": {"Ni–Ni": 3.08, "Ni–Pd": 3.49}, "lowest_mixture_of_other_formulas": [{"formula": "NiSeO4", "space_group": "Cmcm", "share_of_atoms": 0.6, "formation_energy_eV_per_atom": -0.986, "structure_is_from": "the Materials Project"}, {"formula": "PdO", "space_group": "P4_2/mmc", "share_of_atoms": 0.4, "formation_energy_eV_per_atom": -0.66, "structure_is_from": "the Materials Project"}], "energy_above_that_mixture_meV_per_atom": 116}, "structure": {"cell": {"a": 12.519, "b": 7.043, "c": 5.358, "beta": 105.96}, "sites": [["Ni", "4e", 0, 0.1075, 0.25], ["Pd", "8f", 0.2474, 0.3236, 0.2208], ["Se", "4e", 0, 0.6885, 0.25], ["O", "8f", 0.0827, 0.1321, 0.6528], ["O", "8f", 0.0858, 0.2862, 0.1046], ["O", "8f", 0.22, 0.419, 0.5767]], "relaxed_in": "r²SCAN+U (U = 2.4 eV on Ni)", "before_relaxation": {"source": "a calculated one from the Alexandria database", "space_group": "C2/c", "cell": {"a": 12.676, "b": 7.139, "c": 5.445, "beta": 106.01}, "sites": [["Ni", "4e", 0, 0.109, 0.25], ["Pd", "8f", 0.2474, 0.3252, 0.2221], ["Se", "4e", 0, 0.6899, 0.25], ["O", "8f", 0.0825, 0.1294, 0.6518], ["O", "8f", 0.085, 0.288, 0.1038], ["O", "8f", 0.2181, 0.4175, 0.5774]]}}, "notes_on_the_results": {"notes": ["Through its 6 O, Ni shares edges with 2 Ni and 3 Se, and corners with 6 Pd. Through its 5 O, Pd shares an edge with 1 Pd, and corners with 3 Ni, 4 Pd (Pd–O–Pd 126°) and 2 Se. Through its 4 O, Se shares edges with 3 Ni, and corners with 4 Pd.", "The formation energy is relative to Ni's fitted energy, fcc Pd (ferromagnetic in r²SCAN, unlike the real metal; the moments lower that metal by about 10 meV per Pd atom), trigonal Se and O₂'s fitted energy.", "Occupations of the d shells' natural orbitals, out of 1 for each spin, with U = 2.4 eV on Ni: Ni, majority 1.00 × 3, 0.99, 0.98 and minority 1.00, 0.99 × 2, 0.16, 0.14.", "The electrons with a U may settle in several states, and this is the lowest that a search found in this cell."]}, "run_times": {"relaxation_and_ground_state": ["The learned potential PET-OMat, first guess at the structure, which DFT may not use (20 atoms): 11 s on 4 vCPUs (AMD EPYC).", "r²SCAN+U single point, 3 runs (20 atoms): from 16 s (80 k-points, light settings) to 26 s (48 k-points, spin-polarised) on 4 vCPUs (AMD EPYC), summing to 66 s.", "r²SCAN+U single point, 19 runs (spin-polarised): from 9 s (40 atoms, 12 k-points, light settings) to 1.8 min (40 atoms, 120 k-points) on 16 vCPUs (AMD EPYC), summing to 8.9 min.", "r²SCAN+U search for the lowest filling of the orbitals (20 atoms, 12 k-points, spin-polarised, light settings): 19 s on 4 vCPUs (AMD EPYC).", "r²SCAN+U search for the lowest filling of the orbitals (40 atoms, 8 k-points, spin-polarised, light settings): 20 s on 16 vCPUs (AMD EPYC).", "r²SCAN+U relaxation (20 atoms, 80 k-points, spin-polarised, 6 steps): 27 s on 16 vCPUs (AMD EPYC).", "r²SCAN+U single point with band energies, 3 runs (40 atoms, 120 k-points, spin-polarised): from 66 s (bands at 15 k-points) to 2.5 min (bands at 189 k-points) on 16 vCPUs (AMD EPYC), summing to 5.0 min.", "Together these used 4.0 vCPU-hours."]}}